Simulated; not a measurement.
{"formula": "RbAg2Br4", "space_group": "P4_2/mmc", "property": "relaxed structure and formation energy", "method": {"name": "r²SCAN+rVV10", "program": "dft"}, "notes": ["A learned potential took the relaxation's first steps, and DFT finished it. No distortion of lower symmetry was looked for, except any that an order of spins or orbitals brings, so the crystal may be unstable against one.", "The hull is built from a list of measured and predicted phases of these elements, in the same method. Most of those were relaxed by a learned potential and then loosely by DFT, which in a few left the potential's cell as it was.", "In our tests the cohesive energies of 22 transition metals missed by 0.4 eV per atom on average, and a compound carries its elements' errors in proportion.", "The states at the Fermi level are averaged over about 0.1 eV.", "A label such as Ag1 counts that element's sites, in the structure's order.", "The formation energy is relative to bcc Rb, fcc Ag and solid Br₂."], "caution": "Some of these results are doubtful; see the notes after them.", "values": {"formation_energy_eV_per_atom": -0.741, "energy_above_hull_meV_per_atom": 130, "cohesive_energy_eV_per_atom": 2.61, "band_gap_eV": 0.0, "states_at_fermi_level_per_eV_per_atom": 0.7, "unenhanced_sommerfeld_coefficient_mJ_per_K2_per_mol_of_atoms": 1.66, "density_g_per_cm3": 4.17, "volume_Å3_per_atom": 35.28, "magnetic_order": "none", "dimensions_of_bonding": 3, "is_polar": false, "nearest_neighbours_Å": {"Ag–Br": 2.63, "Rb–Br": 3.45}, "neighbours": {"Rb": "8 Br at 3.45 Å [RbBr₈ cube]", "Ag1": "4 Br at 2.65 Å [AgBr₄ square]", "Ag2": "4 Br at 2.63 Å [AgBr₄ square]", "Br": "2 Ag at 2.63 and 2.65 Å (91° apart) and 2 Rb at 3.45 Å"}, "shortest_distances_of_other_pairs_Å": {"Ag–Ag": 3.77}, "lowest_mixture_of_other_formulas": [{"formula": "RbAgBr3", "space_group": "Pm-3m", "share_of_atoms": 0.714, "formation_energy_eV_per_atom": -1.045, "structure_is_by_analogy": true}, {"formula": "AgBr", "space_group": "Fm-3m", "share_of_atoms": 0.286, "formation_energy_eV_per_atom": -0.436, "structure_is_from": "the Materials Project"}], "energy_above_that_mixture_meV_per_atom": 130}, "structure": {"cell": {"a": 7.546, "c": 8.674}, "sites": [["Rb", "2e", 0, 0, 0.25], ["Ag", "2b", 0.5, 0.5, 0], ["Ag", "2c", 0, 0.5, 0], ["Br", "8q", 0.2481, 0.255, 0]], "relaxed_in": "r²SCAN+rVV10", "before_relaxation": {"source": "a calculated one from the Alexandria database", "space_group": "P4_2/mmc", "cell": {"a": 7.636, "c": 9.664}, "sites": [["Rb", "2e", 0, 0, 0.25], ["Ag", "2b", 0.5, 0.5, 0], ["Ag", "2c", 0, 0.5, 0], ["Br", "8q", 0.2454, 0.2547, 0]]}}, "notes_on_the_results": {"notes": ["Through its 4 Br, each Ag shares edges with 2 Ag. That count leaves out Rb.", "Another structure of this formula, one from Alexandria in space group C2/c, lies 42 meV per atom below the crystal. That structure has a formation energy of −0.783 eV per atom and 30.9 Å³ per atom, and is listed with 14 atoms in its primitive cell. On its own mesh of k-points, that structure's gap is zero in r²SCAN+rVV10 (a full calculation may find another magnetic order, and a gap that differs by about 1 eV).", "Weak moments appear on a coarse mesh of k-points, but the finest leaves only a net 0.42 μB in its cell of 14 atoms, which counts as a trace.", "By the formula's charges, there are holes on its Ag or its anions, which r²SCAN+rVV10 may spread too far. So the real crystal may have moments or a gap, as most other salts with such holes do in our calculations."], "on_the_method": {"known_error": "On compounds with a large volume per atom in our tests, it missed measured formation enthalpies by 0.06 eV per atom and volumes by 1.7% on average. Its competing phases and elements may have used any of our builds. Put on one zero, their energies agreed within 0.13 meV per atom in nine of ten, but about one magnetic run in fifty ended in another state."}}, "run_times": {"relaxation_and_ground_state": ["The learned potential PET-MAD, first guess at the structure, which DFT may not use (14 atoms): 13 s on 4 vCPUs (AMD EPYC).", "r²SCAN+rVV10 single point, 12 runs (14 atoms): from 13 s (36 k-points, light settings) to 46 s (48 k-points, spin-polarised, light settings) on 4 vCPUs (Intel Xeon), summing to 5.8 min.", "r²SCAN+rVV10 single point, 4 runs (28 atoms, spin-polarised, light settings): from 15 s (18 k-points) to 53 s (24 k-points) on 16 vCPUs (Intel Xeon), summing to 1.8 min.", "r²SCAN+rVV10 relaxation, 5 runs (14 atoms, spin-polarised): from 24 s to 65 s (both of those: 192 k-points, 3 steps) on 16 vCPUs (Intel Xeon), summing to 3.5 min.", "r²SCAN+rVV10 single point with band energies (14 atoms, 96 k-points, bands at 58 k-points): 13 s on 16 vCPUs (Intel Xeon).", "Together these used 1.9 vCPU-hours."]}}